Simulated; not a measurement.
{"formula": "Cs2PbCl6", "space_group": "Fm-3m", "property": "Seebeck coefficient against doping and temperature", "of": {"carriers": "electrons"}, "method": {"name": "Boltzmann equation at a constant relaxation time, on HSE06's bands with spin–orbit coupling, as our own script fitted them to its levels and r²SCAN's", "program": "The DFT code and BoltzTraP2 26.3.1", "known_error": "In our only tests with gaps over 1 eV in r²SCAN, on three oxides and TiCoSb, whose gaps reach 2.2 eV, it fell short of all 14 measured coefficients, typically by a third."}, "notes": ["BoltzTraP2 interpolated the bands from 44 k-points that symmetry leaves distinct, and misses further points near the edges by about 5 meV.", "Each mass is that of one parabolic band with as many electrons and the same conductivity or Seebeck coefficient.", "While one sign of carrier conducts, the coefficient depends on how the relaxation time changes with energy, and not on its length. The second set of values has scattering in proportion to the density of states, which in doped crystals missed measurements by more, nearly always falling short, and sometimes had the wrong sign.", "The highest power factor is sought among the dopings of 10¹⁷ to 10²¹ per cm³ that give the coefficient the carriers' own sign, and leave the Fermi level within 0.5 eV of the gap.", "Doping only moves the Fermi level in the static crystal's bands, which is crude at 10²¹ per cm³. Phonon drag and polarons are left out, and whether the crystal can be so doped or so heated isn't calculated.", "The remaining notes are on the crystal's structure and ground state.", "The gap of a halide in r²SCAN+rVV10 is typically 25 to 35% too narrow, by our tests."], "caution": "Some of these results are doubtful; see the notes after them.", "structure": {"cell": {"a": 10.363}, "sites": [["Cs", "8c", 0.25, 0.25, 0.25], ["Pb", "4a", 0, 0, 0], ["Cl", "24e", 0.2454, 0, 0]], "relaxed_in": "r²SCAN+rVV10", "starting_structure": "a measured one from the Crystallography Open Database"}, "values": {"net_doping_per_cm3": [1e+18, 1e+19, 1e+20, 1e+21], "seebeck_coefficient_microvolt_per_K": {"300 K": [-398, -208, -67, null], "600 K": [-490, -295, -123, null], "900 K": [-546, -349, -166, null]}, "seebeck_coefficient_with_scattering_by_density_of_states_microvolt_per_K": {"300 K": [-345, -161, -37, null], "600 K": [-435, -241, -77, null], "900 K": [-486, -290, -110, null]}, "conductivity_over_relaxation_time_1e18_per_ohm_m_s": {"300 K": [0.057, 0.56, 5.0, null], "600 K": [0.052, 0.52, 4.8, null], "900 K": [0.048, 0.48, 4.5, null]}, "fermi_level_above_the_conduction_band_bottom_eV": {"300 K": [-0.05, 0.02, 0.15, null], "600 K": [-0.17, -0.04, 0.13, null], "900 K": [-0.3, -0.12, 0.1, null]}, "conductivity_mass_in_electron_masses": {"300 K": [0.5, 0.51, 0.56, null], "600 K": [0.54, 0.54, 0.59, null], "900 K": [0.58, 0.59, 0.63, null]}, "seebeck_mass_in_electron_masses": {"300 K": [0.47, 0.48, 0.5, null], "600 K": [0.49, 0.49, 0.5, null], "900 K": [0.5, 0.5, 0.51, null]}, "highest_power_factor_over_relaxation_time_1e10_W_per_m_K2_s": {"300 K": 2.7, "600 K": 7.3, "900 K": 12}, "doping_at_that_power_factor_per_cm3": {"300 K": 3e+19, "600 K": 8e+19, "900 K": 1e+20}, "seebeck_coefficient_at_that_power_factor_microvolt_per_K": {"300 K": -134, "600 K": -140, "900 K": -148}, "gap_of_these_bands_eV": 2.44}, "ground_state": {"method": "r²SCAN+rVV10", "program": "dft", "energy_above_hull_meV_per_atom": 0, "magnetic_order": "none"}, "notes_on_the_results": {"notes": ["The bands are r²SCAN's, corrected by a fit to HSE06's own levels at 52 k-points. Near the edges the fit misses a point that is left out of it by about 13 meV, on average.", "The bands have a gap of 2.44 eV, against a gap of 1.62 eV in r²SCAN with spin–orbit coupling.", "Within 0.3 eV of their bottom, the conduction bands have minima at Γ (one valley). Near the valence band's top the fit misses one of HSE06's own levels by 62 meV.", "A null Seebeck coefficient at one doping is where the Fermi level would lie over 0.5 eV beyond the gap, which wasn't calculated."]}, "run_times": {"this_property": ["r²SCAN single point, 2 runs (9 atoms): 6 s (4×4×4 k-mesh) and 6 s (5×5×5 k-mesh) on 4 vCPUs (AMD EPYC).", "r²SCAN single point with band energies, 2 runs (9 atoms, 4×4×4 k-mesh): 5 s (bands at 2 k-points) and 9 s (bands at 20 k-points) on 4 vCPUs (AMD EPYC).", "r²SCAN+SOC single point with band energies, 2 runs (9 atoms, 4×4×4 k-mesh): 7 s (bands at 10 k-points) and 16 s (bands at 56 k-points) on 16 vCPUs (AMD EPYC).", "r²SCAN+SOC single point with band energies, 4 runs (9 atoms, 4×4×4 k-mesh): from 13 s (bands at 3 k-points) to 16 s (bands at 7 k-points) on 4 vCPUs (AMD EPYC), summing to 56 s.", "Gaussian-process model of a hybrid's correction to the bands, 4 runs: 1 to 2 s each on 4 vCPUs, summing to 6 s.", "HSE06+SOC single point with band energies, 3 runs (9 atoms, 16 k-points, light settings): from 46 s (bands at 6 k-points) to 98 s (bands at 28 k-points) on 16 vCPUs (AMD EPYC), summing to 3.8 min.", "BoltzTraP2, band interpolation and Boltzmann transport (9 atoms, 13 bands, 44 irreducible k-points): 4 s on 4 vCPUs (AMD EPYC).", "BoltzTraP2, band interpolation and search for valleys (9 atoms, 13 bands, 44 irreducible k-points): 2 s on 4 vCPUs (AMD EPYC).", "Together these used 73 vCPU-minutes."]}}